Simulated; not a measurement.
{"formula": "Cs3OBr", "space_group": "P6_3/mmc", "property": "phonon spectrum", "method": {"name": "harmonic phonons by finite displacements in r²SCAN+rVV10", "program": "The DFT code for the forces and phonopy 4.13 for the interpolation, with our own scripts for the force constants and sums", "known_error": "In our tests of r²SCAN on insulators without moments, the highest optical frequency at Γ, without any longitudinal shift, was typically 1.3% from the measured one (91 crystals) and the entropy at 298 K 1.2% (62), with nine in ten within about 6 and 4%, but one soft polar mode was 30% too low."}, "notes": ["The force constants are from frozen waves at 4 distinct wavevectors, on a superlattice that is at least 13 Å across.", "The LO–TO splitting is from Born charges and ε∞ found by perturbation theory with r²SCAN.", "The sums over the modes are given whether or not the crystal survives to each temperature, and leave out anharmonicity and thermal expansion.", "An instability between the calculated wavevectors could be missed, as could a weak one to a uniform strain.", "The Debye temperature is that of a Debye spectrum with the same mean frequency, and can lie far from the usual one, which rests on the sound waves.", "The dispersion's lines are in the reciprocal axes of the conventional cell, and run from Γ up to the wave that doubles the primitive cell. A point with * is interpolated, which is least sure for the lowest branches, and can make a real mode imaginary. At ζ = 0 the longitudinal modes have their shift for that direction.", "The remaining notes are on the crystal's structure and ground state.", "The gap in r²SCAN+rVV10 is typically 20 to 30% too narrow, by our tests."], "caution": "Some of these results are doubtful; see the notes after them.", "structure": {"cell": {"a": 7.712, "c": 6.981}, "sites": [["Cs", "6h", 0.8382, 0.6764, 0.25], ["O", "2a", 0, 0, 0], ["Br", "2c", "1/3", "2/3", 0.25]], "relaxed_in": "r²SCAN+rVV10", "starting_structure": "a calculated one from the Materials Project"}, "values": {"has_imaginary_modes": null, "highest_frequency_cm-1": 339, "optical_frequencies_at_gamma_cm-1": [24, 33, 38, 38, 40, 41, 43, 43, 53, 53, 57, 57, 66, 66, 75, 75, 82, 82, 89, 105, 124, 170, 170, 207, 267, 267, 339], "frequencies_at_zone_boundary_cm-1": {"M": [8, 25, 32, 39, 39, 42, 42, 45, 45, 48, 54, 57, 60, 60, 62, 64, 64, 69, 72, 76, 87, 95, 98, 118, 170, 172, 205, 264, 309, 326], "A": [21, 21, 21, 21, 29, 29, 40, 40, 55, 55, 55, 55, 58, 58, 58, 58, 64, 64, 76, 76, 76, 76, 117, 117, 224, 224, 224, 224, 321, 321], "L": [27, 27, 35, 35, 37, 37, 43, 43, 57, 57, 59, 59, 61, 61, 62, 62, 66, 66, 72, 72, 75, 75, 109, 109, 221, 221, 238, 238, 287, 287]}, "dispersion_cm-1": {"(ζ, 0, 0)": {"ζ = 0": [0, 0, 0, 24, 33, 38, 38, 40, 41, 43, 43, 53, 53, 57, 66, 66, 68, 75, 80, 82, 82, 89, 105, 124, 170, 170, 207, 267, 321, 339], "ζ = 1/4*": [6, 17, 29, 31, 37, 39, 40, 42, 42, 44, 47, 54, 55, 58, 64, 65, 70, 71, 77, 79, 87, 88, 103, 121, 170, 171, 206, 265, 317, 331], "ζ = 1/2": [8, 25, 32, 39, 39, 42, 42, 45, 45, 48, 54, 57, 60, 60, 62, 64, 64, 69, 72, 76, 87, 95, 98, 118, 170, 172, 205, 264, 309, 326]}, "(ζ, ζ, 0)": {"ζ = 0": [0, 0, 0, 24, 33, 38, 38, 40, 41, 43, 43, 53, 53, 57, 66, 66, 68, 75, 80, 82, 82, 89, 105, 124, 170, 170, 207, 267, 321, 339], "ζ = 1/3*": [9, 34, 38, 38, 39, 39, 43, 43, 45, 56, 56, 56, 56, 59, 61, 61, 67, 67, 70, 87, 89, 89, 93, 116, 171, 171, 205, 290, 290, 318], "ζ = 1/2": [8, 25, 32, 39, 39, 42, 42, 45, 45, 48, 54, 57, 60, 60, 62, 64, 64, 69, 72, 76, 87, 95, 98, 118, 170, 172, 205, 264, 309, 326]}, "(0, 0, ζ)": {"ζ = 0": [0, 0, 0, 24, 33, 38, 38, 41, 43, 43, 53, 53, 53, 57, 57, 66, 66, 75, 75, 82, 82, 89, 105, 124, 170, 170, 267, 267, 306, 339], "ζ = 1/4*": [10, 10, 26, 29, 32, 32, 32, 40, 47, 47, 53, 55, 55, 57, 57, 65, 65, 76, 76, 78, 78, 81, 110, 122, 188, 188, 255, 255, 310, 333], "ζ = 1/2": [21, 21, 21, 21, 29, 29, 40, 40, 55, 55, 55, 55, 58, 58, 58, 58, 64, 64, 76, 76, 76, 76, 117, 117, 224, 224, 224, 224, 321, 321]}}, "density_of_states": {"bin_width_cm-1": 20, "percent_of_modes": [2, 20, 22, 25, 5, 6, 0, 0, 2, 2, 3, 2, 3, 2, 2, 3, 1]}, "mean_frequency_cm-1": 96, "mean_frequency_by_element_cm-1": {"Cs": 63, "O": 238, "Br": 53}, "debye_temperature_of_the_mean_frequency_K": 184, "widest_gap_cm-1": 46, "branch_groups": [{"branches": 24, "range_cm-1": [0, 124], "kinetic_energy_percent": {"Cs": 74, "Br": 25}}, {"branches": 6, "range_cm-1": [170, 339], "kinetic_energy_percent": {"O": 95}}], "zero_point_energy_meV_per_atom": 17.8, "vibrational_free_energy_meV_per_atom": {"50 K": 15, "100 K": 4, "200 K": -33, "298 K": -81, "600 K": -273, "1000 K": -587}, "vibrational_entropy_J_per_K_mol_atoms": {"50 K": 14.0, "100 K": 26.8, "200 K": 42.3, "298 K": 51.8, "600 K": 69.0, "1000 K": 81.6}, "isochoric_heat_capacity_J_per_K_mol_atoms": {"50 K": 16.0, "100 K": 20.7, "200 K": 23.5, "298 K": 24.2, "600 K": 24.8, "1000 K": 24.9}, "isochoric_specific_heat_at_298_K_J_per_g_K": 0.245, "mean_on_site_force_constant_N_per_m": {"Cs": 40, "O": 57, "Br": 15}, "rms_displacement_along_one_axis_at_298_K_Å": null, "rms_displacement_along_one_axis_at_0_K_Å": null, "rms_displacement_by_axis_at_298_K_Å": null}, "ground_state": {"method": "r²SCAN+rVV10", "program": "dft", "energy_above_hull_meV_per_atom": 0, "magnetic_order": "none"}, "notes_on_the_results": {"notes": ["The optical frequencies at Γ are without the shift of the longitudinal modes, which takes none above the highest.", "The zone's boundary is listed only where a wave doubles the cell. The softest mode there has 95% of its kinetic energy on Cs, and moves the atoms mostly along c. Cs moves furthest.", "A mode at Γ or on the zone's boundary is too soft, beside the calculation's noise, to be sure of its frequency or that it's real, so the displacements are unsettled and may be far off, and the sums at 50 to 200 K are less sure than the rest."]}, "run_times": {"this_property": ["r²SCAN+rVV10 single point (10 atoms, 96 k-points): 23 s on 4 vCPUs (Intel Xeon).", "r²SCAN+rVV10 single point, 21 runs: from 14 s (10 atoms, 96 k-points) to 43 s (20 atoms, 48 k-points) on 16 vCPUs, summing to 9.1 min.", "r²SCAN DFPT permittivity and Born charges with their ground state (10 atoms, 4×4×4 k-mesh, further k-points of its own for the field's response): 21 s on 16 vCPUs (Intel Xeon).", "phonopy, phonon spectrum and thermal properties from given force constants (10 atoms): 2 s on 4 vCPUs (AMD EPYC).", "phonopy, phonon density of states from given force constants (10 atoms): 1 s on 4 vCPUs (AMD EPYC).", "phonopy, phonon dispersion from given force constants (10 atoms): 1 s on 4 vCPUs (AMD EPYC).", "Together these used 2.5 vCPU-hours."]}}